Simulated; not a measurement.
{"formula": "Mg3Bi2", "space_group": "P-3m1", "property": "Seebeck coefficient against doping and temperature", "of": {"carriers": "holes"}, "method": {"name": "Boltzmann equation at a constant relaxation time, on HSE06's bands with spin–orbit coupling, as our own script fitted them to its levels and r²SCAN's", "program": "The DFT code and BoltzTraP2 26.3.1", "known_error": "In our tests on five undoped semimetals at 300 K, it had the wrong sign in two, and missed the measured coefficients by 8 to 79 μV/K, while it gave another, Fe₂VAl, a false gap of about 1 eV. In later tests with the DFT code on ScAs and WSi₂, whose bands overlap by over 1 eV, it had the right signs, and missed their small coefficients by up to 7 μV/K. Our only test on a doped crystal whose bands overlap by over 0.1 eV in r²SCAN was Cu₃SbSe₄, which is really a semiconductor, and there it missed measured coefficients by up to 370 μV/K."}, "notes": ["BoltzTraP2 interpolated the bands from 548 k-points that symmetry leaves distinct, and misses further points near the edges by about 4 meV.", "Each mass is that of one parabolic band with as many holes and the same conductivity or Seebeck coefficient. Those are of the holes alone, and count the undoped crystal's own among them.", "The values without an axis are for grains of all orientations side by side.", "While one sign of carrier conducts, the coefficient depends on how the relaxation time changes with energy, and not on its length. The second set of values has scattering in proportion to the density of states, which in doped crystals missed measurements by more, nearly always falling short, and sometimes had the wrong sign. Among undoped semimetals it had the measured sign in CoSi, NbP, NbAs, TaAs and ScAs, but on r²SCAN's bands not in Fe₂VAl.", "Doping only moves the Fermi level in the static crystal's bands, which is crude at 10²¹ per cm³. Phonon drag and polarons are left out, and whether the crystal can be so doped or so heated isn't calculated.", "The remaining notes are on the crystal's structure and ground state.", "Without spin–orbit coupling, the gap in r²SCAN+rVV10 of a compound of Pb, Bi or Po can be far wider than the real one, as it is in PbTe and Bi₂Te₃.", "With spin–orbit coupling a gap in r²SCAN+rVV10 is usually too narrow, so it needn't be nearer the real one than the gap without."], "caution": "Some of these results are doubtful; see the notes after them.", "values": {"net_doping_per_cm3": [1e+18, 1e+19, 1e+20, 1e+21], "seebeck_coefficient_microvolt_per_K": {"300 K": [-35, -35, -31, 22], "600 K": [-60, -59, -47, 43], "900 K": [-76, -74, -60, 58]}, "seebeck_coefficient_with_scattering_by_density_of_states_microvolt_per_K": {"300 K": [-33, -33, -28, 11], "600 K": [-48, -48, -39, 22], "900 K": [-48, -48, -40, 29]}, "seebeck_coefficient_by_axis_microvolt_per_K": {"a": {"300 K": [-45, -45, -40, 26], "600 K": [-76, -75, -62, 50], "900 K": [-96, -95, -78, 67]}, "c": {"300 K": [-23, -23, -21, 17], "600 K": [-37, -37, -29, 33], "900 K": [-45, -44, -33, 46]}}, "conductivity_over_relaxation_time_1e18_per_ohm_m_s": {"300 K": [26, 26, 22, 44], "600 K": [29, 28, 25, 44], "900 K": [33, 33, 30, 44]}, "conductivity_over_relaxation_time_by_axis_1e18_per_ohm_m_s": {"a": {"300 K": [22, 21, 17, 40], "600 K": [25, 24, 21, 40], "900 K": [30, 30, 26, 40]}, "c": {"300 K": [35, 35, 31, 53], "600 K": [37, 37, 34, 53], "900 K": [40, 40, 37, 53]}}, "undoped_seebeck_coefficient_microvolt_per_K": {"300 K": -35, "600 K": -60, "900 K": -76}, "undoped_seebeck_coefficient_with_scattering_by_density_of_states_microvolt_per_K": {"300 K": -33, "600 K": -48, "900 K": -48}, "undoped_seebeck_coefficient_by_axis_microvolt_per_K": {"a": {"300 K": -45, "600 K": -76, "900 K": -96}, "c": {"300 K": -23, "600 K": -37, "900 K": -45}}, "undoped_conductivity_over_relaxation_time_1e18_per_ohm_m_s": {"300 K": 26, "600 K": 29, "900 K": 34}, "undoped_conductivity_over_relaxation_time_by_axis_1e18_per_ohm_m_s": {"a": {"300 K": 22, "600 K": 25, "900 K": 30}, "c": {"300 K": 35, "600 K": 37, "900 K": 40}}, "undoped_carriers_of_each_sign_per_cm3": {"300 K": 1.2e+20, "600 K": 1.4e+20, "900 K": 1.7e+20}, "fermi_level_below_the_valence_band_top_eV": {"300 K": [0.13, 0.13, 0.17, 0.51], "600 K": [0.13, 0.14, 0.17, 0.51], "900 K": [0.14, 0.14, 0.17, 0.5]}, "conductivity_mass_in_electron_masses": {"300 K": [0.42, 0.42, 0.47, 0.64], "600 K": [0.47, 0.47, 0.51, 0.64], "900 K": [0.52, 0.52, 0.54, 0.64]}, "seebeck_mass_in_electron_masses": {"300 K": [0.43, 0.44, 0.45, 0.74], "600 K": [0.49, 0.49, 0.52, 0.74], "900 K": [0.55, 0.55, 0.57, 0.73]}, "highest_power_factor_over_relaxation_time_1e10_W_per_m_K2_s": {"300 K": 2.3, "600 K": 8.2, "900 K": 15}, "doping_at_that_power_factor_per_cm3": {"300 K": 7e+20, "600 K": 1e+21, "900 K": 1e+21}, "seebeck_coefficient_at_that_power_factor_microvolt_per_K": {"300 K": 26, "600 K": 43, "900 K": 58}, "overlap_of_these_bands_eV": 0.27}, "structure": {"cell": {"a": 4.647, "c": 7.373}, "sites": [["Mg", "1a", 0, 0, 0], ["Mg", "2d", "1/3", "2/3", 0.3711], ["Bi", "2d", "1/3", "2/3", 0.7773]], "relaxed_in": "r²SCAN+rVV10", "starting_structure": "a calculated one from the Materials Project"}, "ground_state": {"method": "r²SCAN+rVV10", "program": "dft", "energy_above_hull_meV_per_atom": 0, "magnetic_order": "none"}, "notes_on_the_results": {"notes": ["The bands are r²SCAN's, corrected by a fit to HSE06's own levels at 69 k-points. Near the edges the fit misses a point that is left out of it by about 26 meV, on average.", "The bands have an overlap of 0.27 eV, against an overlap of 0.20 eV in r²SCAN with spin–orbit coupling. A narrow gap or an overlap can change much with the method, and these results with it.", "Within 0.3 eV of their top, the valence bands have maxima at a point near k = (0.04, 0.01, 0) (one valley). Here k is in the reciprocal axes of the conventional cell. Valleys with a barrier of under 15 meV between them count as one.", "The undoped crystal's own electrons and holes change the coefficient by 10 μV/K or more up to 10²⁰ per cm³ at 300 K, up to 10²⁰ at 600 K and up to 10²⁰ at 900 K, and the second set's often at heavier doping and lower temperature too. Those values, of which some even have their sign reversed, hang on the overlap, and on giving electrons and holes the same relaxation time.", "The undoped values hang on the overlap, and the coefficient above all on the assumption that electrons and holes have the same relaxation time.", "The highest power factor is sought among the dopings of 10¹⁷ to 10²¹ per cm³ that give the coefficient the carriers' own sign, and leave the Fermi level within 0.5 eV of the overlap. At 600 and 900 K it is still rising at one of those limits. At 300, 600 and 900 K its coefficient is under 100 μV/K in size, so the carriers' own conduction of heat would leave a poor thermoelectric.", "The remaining notes are on the crystal's structure and ground state.", "Spin–orbit coupling takes the ground state's density of states at the Fermi level from 0.00 to 0.03 per eV per atom."]}, "run_times": {"this_property": ["r²SCAN single point, 2 runs (5 atoms): 4 s (75 k-points) and 11 s (320 k-points) on 4 vCPUs (Intel Xeon).", "r²SCAN single point with band energies, 4 runs (5 atoms, 240 k-points): from 4 s (bands at 4 k-points) to 10 s (bands at 118 k-points) on 4 vCPUs, summing to 24 s.", "r²SCAN+SOC single point with band energies, 6 runs (5 atoms, 196 k-points): from 8 s (bands at 40 k-points) to 18 s (bands at 164 k-points) on 16 vCPUs (AMD EPYC), summing to 76 s.", "r²SCAN+SOC single point with band energies, 3 runs (5 atoms, 196 k-points): from 10 s (bands at 11 k-points) to 17 s (bands at 10 k-points) on 4 vCPUs, summing to 42 s.", "Gaussian-process model of a hybrid's correction to the bands, 5 runs: 1 to 2 s each on 4 vCPUs (AMD EPYC), summing to 6 s.", "HSE06+SOC single point with band energies, 4 runs (5 atoms, 75 k-points, light settings): from 3.0 min (bands at 13 k-points) to 5.1 min (bands at 18 k-points) on 16 vCPUs (AMD EPYC), summing to 15 min.", "BoltzTraP2, band interpolation and Boltzmann transport (5 atoms, 5 bands, 548 irreducible k-points): 25 s on 4 vCPUs (AMD EPYC).", "BoltzTraP2, band interpolation and search for valleys (5 atoms, 5 bands, 548 irreducible k-points): 23 s on 4 vCPUs (AMD EPYC).", "Together these used 4.6 vCPU-hours."]}}